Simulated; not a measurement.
{"material": "Ni₂Ga₃ on AlGaN₂(000-1)", "family": "contacts to nitride semiconductors", "design": {"semiconductor": "AlGaN2", "face": "(000-1)", "contact": "Ni2Ga3"}, "name": "Ni₂Ga₃ on AlGaN₂(000-1)", "semiconductor": "AlGaN2", "semiconductor_face": "(000-1)", "contact": "Ni2Ga3", "contact_structure": "relaxed from COD 7221118", "contact_space_group": "P-3m1", "spin": "none, so any magnetic order is left out", "terminating_element": null, "segregated_element": null, "method": "Periodic cells of alternating semiconductor and contact, each with two interfaces and its own orientation of the contact, which takes the strain. The learned potential PET-MAD chose each cell's endings and arrangement. Our DFT code then relaxed all but the semiconductor's middle in r²SCAN (PAW, 480 eV). A barrier joins r²SCAN's Fermi level to the bulk's HSE06 band edges through the electrostatic potential in that middle, with spin–orbit coupling in the valence edge. It is the named face's, and the interface energy is the mean of that face's and the opposite one's. The interface energy is against the bulk semiconductor and the strained contact, whose strain energy is the learned potential's, at the chemical potentials given, which are in the middle of any range that is left free, and against the pure element for any added atoms. That with no reservoir has each cell at the potentials that favour it least, of those that the two crystals allow with the difference between the two mixed elements held as given. A relaxation has settled once its forces are under 0.12 eV/Å and the next step promises under 0.03 eV, or once they are under 0.35 eV/Å and two steps have gained under 0.03 eV.", "check_against_measurements": {"summary": "This method failed its comparison with measurements on such contacts. Against published electron barriers of 13 contacts on GaN and AlN, it was 1.16 eV off (root mean square), though studies of n-type and p-type layers differ by more than that among themselves. Within one study, the difference between two contacts was 1.00 eV off, which is worse than the 0.42 eV of predicting none. AlGaN₂, BN, most compounds and interface energies are unchecked. That comparison came before the search was made to favour stoichiometric faces, and a rerun of most of its cases was still worse than predicting none. The calculated gaps of GaN and AlN are 3.15 and 5.61 eV, against a measured 3.43 (Liu et al., MRS Proceedings) and 6.02 (Physical Review B 82, 075208, 2010). So these values are this method's, and aren't known to be a real contact's.", "properties": {}}, "notes": ["across this face the ordered alloy is a stack of pure planes, and each face is tried with only three of its four endings, so which parent compound's layer the contact meets, and a surplus of up to a plane, needn't be a preference", "on this polar face the barrier is rough, as the potential's slope in the semiconductor's middle is followed in a straight line to the face", "every interface is clean and at 0 K; the search lets the outer 3 to 4 Å of each crystal mix, which for a reactive metal can take up most or all of the contact, as that may be only 11 Å thick", "the search is short and can miss the lowest arrangement, and the barriers have no image lowering or band bending", "the k-mesh is shifted to leave out the zone's centre, so states at a band's very edge aren't sampled; a negative barrier means that the Fermi level lies in the band, and its size is rough", "VASP supplied the band edges' small steps from the k-mesh to the true extrema, and the spin–orbit shift", "the two mixed elements' chemical potentials differ as the energies of formation of AlN and GaN do, or as nearly as the contact allows", "in choosing the cells, any more or less N than a stoichiometric face has was priced at whichever end of the semiconductor's range of chemical potentials favours it least", "AlGaN₂ is an ordered crystal, which stands for the alloy with equal parts", "the search could add or remove outer atoms, so the element that meets the contact needn't be the one that usually ends this face"], "electron_barrier_eV": 1.84, "hole_barrier_eV": 2.34, "hse06_band_gap_eV": 4.18, "interface_energy_J_per_m2": 2.03, "interface_energy_with_no_reservoir_J_per_m2": 2.15, "values_are": "means over the cells", "cells_without_a_result": 0, "barrier_standard_error_eV": 0.14, "barrier_standard_error_is": "from the 0.27 eV by which such a contact's cells usually scatter", "chemical_potentials_against_the_elements_eV": {"Al": -2.31, "Ga": -0.35, "N": -0.94, "Ni": -0.53}, "cells": [{"contact_face": "(10-11)", "contact_strains_percent": [1.4, -6.2], "area_angstrom2": 68.5, "formula": "Al32Ga75N67Ni25", "electron_barrier_eV": 1.63, "hole_barrier_eV": 2.56, "interface_energy_J_per_m2": 1.7, "rough_electron_barrier_at_the_opposite_face_eV": 2.0, "k_mesh": [4, 4, 1], "largest_force_eV_per_angstrom": 0.083, "relaxation_settled": true, "thickest_mixed_layer_angstrom": 0.0, "contact_atoms": 68, "contact_atoms_over_3.6_angstrom_from_the_semiconductors": 47, "structure_from_the_learned_potential": {"lattice_angstrom": [[-3.145, 5.448, 0.0], [-7.864, -8.172, 0.0], [-0.856, 0.853, 34.837]], "species": ["Ga", "Ga", "Ga", "Ga", "Ga", "Ga", "Ga", "Ga", "Ga", "Ni", "Ni", "Ni", "Ni", "Ni", "Ni", "Ga", "Ga", "Ga", "Ga", "Ga", "Ga", "Ga", "Ga", "N", "N", "N", "Ga", "Ga", "Ga", "N", "N", "N", "N", "Ga", "N", "N", "N", "N", "Ga", "Ga", "Ga", "Ga", "Al", "Al", "Al", "Al", "Al", "Al", "Al", "Al", "N", "N", "N", "N", "N", "N", "N", "N", "Ga", "Ga", "Ga", "Ga", "Ga", "Ga", "Ga", "Ga", "N", "N", "N", "N", "N", "N", "N", "N", "Al", "Al", "Al", "Al", "Al", "Al", "Al", "Al", "N", "N", "N", "N", "N", "N", "N", "N", "Ga", "Ga", "Ga", "Ga", "Ga", "Ga", "Ga", "Ga", "N", "N", "N", "N", "N", "N", "N", "N", "Al", "Al", "Al", "Al", "Al", "Al", "Al", "Al", "N", "N", "N", "N", "N", "N", "N", "N", "Ga", "Ga", "Ga", "Ga", "Ga", "Ga", "Ga", "Ga", "N", "N", "N", "N", "N", "N", "N", "N", "Al", "Al", "Al", "Al", "Al", "Al", "Al", "Al", "N", "N", "N", "N", "N", "N", "N", "N", "Ga", "Ga", "Ga", "Ga", "Ga", "Ga", "Ga", "Ga", "Ni", "Ni", "Ni", "Ni", "Ni", "Ni", "Ni", "Ga", "Ga", "Ga", "Ga", "Ga", "Ga", "Ga", "Ga", "Ga", "Ni", "Ni", "Ni", "Ni", "Ni", "Ni", "Ga", "Ga", "Ga", "Ga", "Ga", "Ga", "Ga", "Ga", "Ga", "Ni", "Ni", "Ni", "Ni", "Ni", "Ni"], "cartesian_positions_angstrom": [[-4.063, -2.837, -13.714], [-6.924, -2.765, -13.392], [-6.598, -5.518, -13.615], [-1.635, 2.745, -13.508], [-1.389, -0.133, -13.658], [-4.275, -0.08, -13.62], [-7.093, 0.002, -13.452], [-4.492, 2.706, -13.517], [-9.714, -2.732, -13.42], [-2.854, 1.191, -12.29], [-5.342, -4.039, -12.057], [-8.088, -6.816, -12.178], [-5.441, -1.474, -12.086], [-2.871, -1.418, -12.149], [-8.025, -4.292, -11.935], [-7.284, -2.59, -10.304], [-10.035, -3.116, -10.865], [-4.355, 2.801, -10.921], [-1.673, 1.997, -10.331], [-6.618, -0.002, -10.815], [-6.547, -5.468, -10.496], [-3.989, -2.564, -10.367], [-4.044, 0.133, -10.53], [-4.765, -4.413, -9.928], [-2.917, 3.565, -9.894], [-9.163, -1.741, -9.834], [-3.139, 3.651, -7.972], [-9.428, -1.822, -7.926], [-4.709, -4.53, -7.947], [-3.108, -0.01, -7.304], [-4.74, -2.734, -7.263], [-6.283, -0.026, -7.344], [-11.019, -2.707, -7.308], [-4.689, 0.865, -8.024], [-1.583, 2.753, -7.235], [-4.717, 2.699, -7.354], [-6.273, -5.447, -7.27], [-7.884, -2.713, -7.201], [-1.557, 0.95, -8.01], [-3.17, -1.827, -7.965], [-6.316, -1.868, -7.992], [-7.859, -4.524, -7.731], [-7.865, -2.711, -5.322], [-6.279, -0.006, -5.407], [-4.718, 2.714, -5.413], [-6.277, -5.451, -5.35], [-4.719, -2.725, -5.369], [-3.136, -0.004, -5.393], [-9.451, -5.449, -5.343], [-0.01, 0.003, -5.392], [-9.448, -1.816, -4.807], [-4.705, -4.547, -4.822], [-3.14, -1.822, -4.83], [-7.861, -4.543, -4.812], [-6.287, -1.811, -4.808], [-4.714, 0.903, -4.839], [-3.161, 3.635, -4.824], [-1.576, 0.907, -4.812], [-9.436, -1.816, -2.846], [-4.718, -4.54, -2.846], [-3.145, -1.816, -2.846], [-7.864, -4.54, -2.846], [-6.291, -1.816, -2.846], [-4.718, 0.908, -2.846], [-3.145, 3.632, -2.846], [-1.573, 0.908, -2.846], [-7.864, -2.724, -2.178], [-6.291, 0.0, -2.178], [-4.718, 2.724, -2.178], [-6.291, -5.448, -2.178], [-4.718, -2.724, -2.178], [-3.145, 0.0, -2.178], [-9.436, -5.448, -2.178], [0.0, 0.0, -2.178], [-7.864, -2.724, -0.286], [-6.291, 0.0, -0.286], [-4.718, 2.724, -0.286], [-6.291, -5.448, -0.286], [-4.718, -2.724, -0.286], [-3.145, 0.0, -0.286], [-9.436, -5.448, -0.286], [0.0, 0.0, -0.286], [-9.436, -1.816, 0.286], [-4.718, -4.54, 0.286], [-3.145, -1.816, 0.286], [-7.864, -4.54, 0.286], [-6.291, -1.816, 0.286], [-4.718, 0.908, 0.286], [-3.145, 3.632, 0.286], [-1.573, 0.908, 0.286], [-9.436, -1.816, 2.252], [-4.718, -4.54, 2.252], [-3.145, -1.816, 2.252], [-7.864, -4.54, 2.252], [-6.291, -1.816, 2.252], [-4.718, 0.908, 2.252], [-3.145, 3.632, 2.252], [-1.573, 0.908, 2.252], [-7.864, -2.724, 2.919], [-6.291, 0.0, 2.919], [-4.718, 2.724, 2.919], [-6.291, -5.448, 2.919], [-4.718, -2.724, 2.919], [-3.145, 0.0, 2.919], [-9.436, -5.448, 2.919], [0.0, 0.0, 2.919], [-7.865, -2.723, 4.808], [-6.289, -0.001, 4.806], [-4.713, 2.725, 4.808], [-6.293, -5.448, 4.805], [-4.716, -2.722, 4.804], [-3.142, 0.0, 4.807], [-9.437, -5.448, 4.807], [-0.0, 0.001, 4.808], [-9.44, -1.816, 5.394], [-4.719, -4.539, 5.38], [-3.141, -1.816, 5.394], [-7.867, -4.541, 5.391], [-6.29, -1.818, 5.391], [-4.716, 0.908, 5.39], [-3.143, 3.634, 5.401], [-1.574, 0.908, 5.4], [-4.723, -4.534, 7.324], [-4.714, 0.908, 7.338], [-7.872, -4.541, 7.342], [-6.29, -1.821, 7.342], [-3.132, -1.817, 7.345], [-9.448, -1.811, 7.347], [-1.578, 0.91, 7.355], [-3.135, 3.639, 7.357], [-6.299, 0.004, 7.996], [-6.292, -5.437, 8.008], [-7.874, -2.723, 8.014], [-4.706, -2.723, 8.022], [-4.702, 2.721, 8.029], [-3.151, -0.004, 8.034], [-0.011, 0.006, 8.048], [-9.434, -5.452, 8.051], [-6.318, 0.014, 9.858], [-6.294, -5.43, 9.883], [-7.899, -2.729, 9.886], [-4.676, -2.737, 9.899], [-4.671, 2.72, 9.905], [-3.158, -0.016, 9.912], [-0.018, 0.014, 9.938], [-9.425, -5.452, 9.941], [-6.284, -1.82, 10.407], [-4.753, 0.891, 10.477], [-9.455, -1.789, 10.478], [-4.726, -4.534, 10.502], [-7.854, -4.527, 10.498], [-3.094, -1.833, 10.501], [-3.108, 3.652, 10.529], [-1.62, 0.901, 10.553], [-6.276, -1.804, 12.279], [-5.011, 0.852, 12.414], [-2.67, -1.796, 12.438], [-9.488, -1.535, 12.462], [-7.701, -4.584, 12.476], [-4.896, -4.616, 12.511], [-2.909, 3.786, 12.519], [-1.898, 0.77, 12.537], [-3.925, 2.216, 13.957], [-9.11, -3.263, 13.943], [-6.417, -0.342, 13.977], [-3.727, -0.418, 14.009], [-3.494, -3.261, 14.052], [-9.154, -5.757, 14.024], [-6.336, -3.201, 14.037], [-7.488, -7.3, 15.179], [-2.118, -1.818, 15.408], [-4.84, -4.688, 15.451], [-7.877, -1.813, 15.495], [-5.044, -1.794, 15.444], [-2.433, 0.942, 15.479], [-7.688, -4.538, 15.472], [-2.627, 3.685, 15.623], [-5.187, 0.914, 15.678], [-8.841, -6.005, 16.885], [-3.613, -0.539, 16.902], [-6.26, -3.276, 16.864], [-0.961, -0.402, 16.967], [-3.604, -3.142, 16.956], [-6.242, -5.904, 16.945], [-2.448, 3.523, 18.271], [-5.099, 0.792, 18.283], [-7.745, -1.933, 18.211], [-2.16, -1.887, 18.364], [-4.822, -4.621, 18.362], [-7.399, -7.337, 18.375], [-2.386, 0.894, 18.516], [-5.054, -1.841, 18.476], [-7.628, -4.564, 18.538], [-0.749, -0.594, 19.774], [-3.41, -3.334, 19.751], [-6.007, -6.068, 19.823], [-3.862, 2.248, 19.858], [-6.559, -0.522, 19.867], [-9.093, -3.191, 19.896]]}, "structure_relaxed_in_r2scan": {"lattice_angstrom": [[-3.145, 5.448, 0.0], [-7.864, -8.172, 0.0], [-0.813, 0.859, 34.777]], "species": ["Ga", "Ga", "Ga", "Ga", "Ga", "Ga", "Ga", "Ga", "Ga", "Ni", "Ni", "Ni", "Ni", "Ni", "Ni", "Ga", "Ga", "Ga", "Ga", "Ga", "Ga", "Ga", "Ga", "N", "N", "N", "Ga", "Ga", "Ga", "N", "N", "N", "N", "Ga", "N", "N", "N", "N", "Ga", "Ga", "Ga", "Ga", "Al", "Al", "Al", "Al", "Al", "Al", "Al", "Al", "N", "N", "N", "N", "N", "N", "N", "N", "Ga", "Ga", "Ga", "Ga", "Ga", "Ga", "Ga", "Ga", "N", "N", "N", "N", "N", "N", "N", "N", "Al", "Al", "Al", "Al", "Al", "Al", "Al", "Al", "N", "N", "N", "N", "N", "N", "N", "N", "Ga", "Ga", "Ga", "Ga", "Ga", "Ga", "Ga", "Ga", "N", "N", "N", "N", "N", "N", "N", "N", "Al", "Al", "Al", "Al", "Al", "Al", "Al", "Al", "N", "N", "N", "N", "N", "N", "N", "N", "Ga", "Ga", "Ga", "Ga", "Ga", "Ga", "Ga", "Ga", "N", "N", "N", "N", "N", "N", "N", "N", "Al", "Al", "Al", "Al", "Al", "Al", "Al", "Al", "N", "N", "N", "N", "N", "N", "N", "N", "Ga", "Ga", "Ga", "Ga", "Ga", "Ga", "Ga", "Ga", "Ni", "Ni", "Ni", "Ni", "Ni", "Ni", "Ni", "Ga", "Ga", "Ga", "Ga", "Ga", "Ga", "Ga", "Ga", "Ga", "Ni", "Ni", "Ni", "Ni", "Ni", "Ni", "Ga", "Ga", "Ga", "Ga", "Ga", "Ga", "Ga", "Ga", "Ga", "Ni", "Ni", "Ni", "Ni", "Ni", "Ni"], "cartesian_positions_angstrom": [[-4.13, -2.838, -13.609], [-6.938, -2.771, -13.391], [-6.69, -5.53, -13.573], [-1.709, 2.738, -13.55], [-1.46, -0.103, -13.717], [-4.362, -0.064, -13.6], [-7.2, 0.026, -13.426], [-4.551, 2.75, -13.545], [-9.788, -2.73, -13.412], [-2.938, 1.211, -12.293], [-5.503, -4.069, -11.841], [-8.211, -6.83, -12.175], [-5.466, -1.463, -12.02], [-2.869, -1.351, -12.154], [-8.146, -4.239, -12.036], [-7.261, -2.644, -10.319], [-10.046, -3.112, -10.872], [-4.36, 2.813, -10.971], [-1.764, 1.889, -10.308], [-6.73, -0.013, -10.838], [-6.9, -5.579, -10.48], [-3.869, -2.491, -10.349], [-4.119, 0.156, -10.506], [-4.63, -4.248, -9.92], [-2.933, 3.556, -9.905], [-9.166, -1.742, -9.82], [-3.124, 3.657, -7.974], [-9.404, -1.821, -7.906], [-4.712, -4.515, -7.972], [-3.098, -0.001, -7.27], [-4.732, -2.722, -7.257], [-6.282, -0.019, -7.35], [-11.013, -2.703, -7.299], [-4.673, 0.857, -8.025], [-1.556, 2.774, -7.243], [-4.707, 2.698, -7.351], [-6.248, -5.446, -7.258], [-7.872, -2.743, -7.2], [-1.553, 0.963, -7.996], [-3.16, -1.806, -7.946], [-6.325, -1.871, -7.976], [-7.822, -4.538, -7.912], [-7.862, -2.728, -5.337], [-6.28, -0.005, -5.418], [-4.712, 2.714, -5.419], [-6.276, -5.445, -5.366], [-4.716, -2.722, -5.371], [-3.129, 0.002, -5.382], [-9.43, -5.436, -5.368], [-0.005, 0.006, -5.397], [-9.441, -1.815, -4.799], [-4.701, -4.542, -4.811], [-3.134, -1.821, -4.817], [-7.851, -4.545, -4.788], [-6.286, -1.81, -4.802], [-4.714, 0.903, -4.826], [-3.153, 3.635, -4.816], [-1.568, 0.916, -4.802], [-9.436, -1.816, -2.846], [-4.718, -4.54, -2.846], [-3.145, -1.816, -2.846], [-7.864, -4.54, -2.846], [-6.291, -1.816, -2.846], [-4.718, 0.908, -2.846], [-3.145, 3.632, -2.846], [-1.573, 0.908, -2.846], [-7.864, -2.724, -2.178], [-6.291, 0.0, -2.178], [-4.718, 2.724, -2.178], [-6.291, -5.448, -2.178], [-4.718, -2.724, -2.178], [-3.145, 0.0, -2.178], [-9.436, -5.448, -2.178], [0.0, 0.0, -2.178], [-7.864, -2.724, -0.286], [-6.291, 0.0, -0.286], [-4.718, 2.724, -0.286], [-6.291, -5.448, -0.286], [-4.718, -2.724, -0.286], [-3.145, 0.0, -0.286], [-9.436, -5.448, -0.286], [0.0, 0.0, -0.286], [-9.436, -1.816, 0.286], [-4.718, -4.54, 0.286], [-3.145, -1.816, 0.286], [-7.864, -4.54, 0.286], [-6.291, -1.816, 0.286], [-4.718, 0.908, 0.286], [-3.145, 3.632, 0.286], [-1.573, 0.908, 0.286], [-9.436, -1.816, 2.252], [-4.718, -4.54, 2.252], [-3.145, -1.816, 2.252], [-7.864, -4.54, 2.252], [-6.291, -1.816, 2.252], [-4.718, 0.908, 2.252], [-3.145, 3.632, 2.252], [-1.573, 0.908, 2.252], [-7.864, -2.724, 2.919], [-6.291, 0.0, 2.919], [-4.718, 2.724, 2.919], [-6.291, -5.448, 2.919], [-4.718, -2.724, 2.919], [-3.145, 0.0, 2.919], [-9.436, -5.448, 2.919], [0.0, 0.0, 2.919], [-7.863, -2.725, 4.811], [-6.288, -0.002, 4.811], [-4.713, 2.722, 4.813], [-6.291, -5.449, 4.809], [-4.714, -2.723, 4.809], [-3.142, -0.002, 4.812], [-9.436, -5.451, 4.81], [0.0, -0.002, 4.813], [-9.437, -1.817, 5.386], [-4.716, -4.538, 5.381], [-3.14, -1.818, 5.395], [-7.865, -4.543, 5.383], [-6.287, -1.819, 5.391], [-4.715, 0.905, 5.391], [-3.141, 3.63, 5.395], [-1.574, 0.906, 5.395], [-4.715, -4.531, 7.333], [-4.709, 0.902, 7.349], [-7.867, -4.547, 7.339], [-6.281, -1.824, 7.351], [-3.128, -1.821, 7.356], [-9.441, -1.815, 7.345], [-1.574, 0.904, 7.358], [-3.128, 3.628, 7.358], [-6.295, 0.001, 7.994], [-6.284, -5.44, 7.991], [-7.866, -2.729, 7.995], [-4.699, -2.722, 8.03], [-4.697, 2.716, 8.023], [-3.146, -0.009, 8.032], [-0.003, -0.002, 8.019], [-9.424, -5.457, 8.036], [-6.317, 0.006, 9.871], [-6.289, -5.435, 9.876], [-7.894, -2.746, 9.877], [-4.674, -2.737, 9.931], [-4.668, 2.712, 9.914], [-3.144, -0.022, 9.929], [-0.006, -0.002, 9.916], [-9.418, -5.463, 9.946], [-6.294, -1.83, 10.404], [-4.747, 0.88, 10.473], [-9.445, -1.799, 10.434], [-4.726, -4.54, 10.496], [-7.846, -4.539, 10.484], [-3.084, -1.839, 10.515], [-3.098, 3.638, 10.5], [-1.595, 0.894, 10.518], [-6.413, -1.81, 12.287], [-4.979, 0.838, 12.404], [-2.597, -1.769, 12.466], [-9.492, -1.537, 12.415], [-7.666, -4.619, 12.471], [-4.916, -4.656, 12.505], [-2.967, 3.833, 12.5], [-1.713, 0.659, 12.53], [-3.988, 2.238, 13.963], [-9.096, -3.241, 13.898], [-6.432, -0.31, 13.955], [-3.758, -0.411, 14.016], [-3.525, -3.235, 14.037], [-9.241, -5.724, 13.948], [-6.276, -3.215, 14.03], [-7.503, -7.284, 15.131], [-2.154, -1.796, 15.395], [-4.835, -4.688, 15.43], [-7.874, -1.799, 15.449], [-5.081, -1.757, 15.423], [-2.458, 0.97, 15.428], [-7.716, -4.536, 15.394], [-2.655, 3.72, 15.568], [-5.212, 0.941, 15.658], [-8.86, -5.974, 16.842], [-3.645, -0.525, 16.874], [-6.28, -3.284, 16.8], [-0.986, -0.362, 16.902], [-3.648, -3.114, 16.926], [-6.265, -5.893, 16.874], [-2.473, 3.552, 18.214], [-5.144, 0.798, 18.259], [-7.775, -1.926, 18.164], [-2.183, -1.87, 18.308], [-4.846, -4.622, 18.318], [-7.405, -7.317, 18.315], [-2.418, 0.927, 18.445], [-5.097, -1.827, 18.462], [-7.646, -4.541, 18.485], [-0.764, -0.577, 19.686], [-3.466, -3.304, 19.724], [-6.038, -6.043, 19.797], [-3.915, 2.261, 19.803], [-6.592, -0.511, 19.846], [-9.099, -3.167, 19.852]]}}, {"contact_face": "(10-11)", "contact_strains_percent": [1.4, -6.2], "area_angstrom2": 68.5, "formula": "Al32Ga76N67Ni24", "electron_barrier_eV": 1.9, "hole_barrier_eV": 2.28, "interface_energy_J_per_m2": 1.84, "rough_electron_barrier_at_the_opposite_face_eV": 1.54, "k_mesh": [4, 4, 1], "largest_force_eV_per_angstrom": 0.089, "relaxation_settled": true, "thickest_mixed_layer_angstrom": 0.0, "contact_atoms": 68, "contact_atoms_over_3.6_angstrom_from_the_semiconductors": 47, "structure_from_the_learned_potential": {"lattice_angstrom": [[-3.145, 5.448, 0.0], [-7.864, -8.172, 0.0], [2.325, 1.385, 34.989]], "species": ["Ga", "Ga", "Ga", "Ga", "Ga", "Ga", "Ga", "Ga", "Ga", "Ni", "Ni", "Ni", "Ni", "Ni", "Ni", "Ga", "Ga", "Ga", "Ga", "Ga", "Ga", "Ga", "Ga", "Ga", "N", "N", "N", "Ga", "Ga", "Ga", "N", "Ga", "N", "N", "N", "N", "N", "Ga", "Ga", "Ga", "N", "Ga", "N", "Al", "Al", "Al", "Al", "Al", "Al", "Al", "Al", "N", "N", "N", "N", "N", "N", "N", "N", "Ga", "Ga", "Ga", "Ga", "Ga", "Ga", "Ga", "Ga", "N", "N", "N", "N", "N", "N", "N", "N", "Al", "Al", "Al", "Al", "Al", "Al", "Al", "Al", "N", "N", "N", "N", "N", "N", "N", "N", "Ga", "Ga", "Ga", "Ga", "Ga", "Ga", "Ga", "Ga", "N", "N", "N", "N", "N", "N", "N", "N", "Al", "Al", "Al", "Al", "Al", "Al", "Al", "Al", "N", "N", "N", "N", "N", "N", "N", "N", "Ga", "Ga", "Ga", "Ga", "Ga", "Ga", "Ga", "Ga", "N", "N", "N", "N", "N", "N", "N", "N", "Al", "Al", "Al", "Al", "Al", "Al", "Al", "Al", "N", "N", "N", "N", "N", "N", "N", "N", "Ga", "Ga", "Ga", "Ga", "Ga", "Ga", "Ga", "Ga", "Ni", "Ni", "Ni", "Ni", "Ni", "Ni", "Ga", "Ga", "Ga", "Ga", "Ga", "Ga", "Ga", "Ga", "Ga", "Ni", "Ni", "Ni", "Ni", "Ni", "Ni", "Ga", "Ga", "Ga", "Ga", "Ga", "Ga", "Ga", "Ga", "Ga", "Ni", "Ni", "Ni", "Ni", "Ni", "Ni"], "cartesian_positions_angstrom": [[-1.976, -0.284, -13.862], [-7.113, -5.735, -13.86], [-4.524, -2.985, -13.729], [-2.084, 2.479, -13.908], [-7.367, -2.945, -13.862], [-4.833, -0.279, -13.79], [-4.799, 2.389, -13.765], [-9.987, -3.11, -13.733], [-7.488, -0.33, -13.484], [-5.994, -4.265, -12.47], [-0.573, 1.046, -12.586], [-3.357, 1.103, -12.368], [-3.342, -1.445, -12.18], [-8.516, -4.546, -12.213], [-6.048, -1.724, -12.007], [-9.97, -3.033, -11.124], [-4.916, 2.456, -11.142], [-4.287, -3.174, -10.984], [-4.777, -0.152, -10.579], [-1.755, -0.19, -10.938], [-2.512, 2.68, -10.601], [-7.814, -0.736, -10.721], [-6.798, -3.54, -10.243], [-7.75, -6.012, -10.478], [-9.376, -1.645, -9.92], [-4.902, -4.492, -9.816], [-1.501, 1.254, -9.705], [-9.433, -1.801, -7.971], [-4.72, -4.562, -7.924], [-1.551, 0.963, -7.855], [-4.685, 2.662, -7.359], [-4.732, 0.824, -8.107], [-6.289, -0.037, -7.318], [-7.893, -2.694, -7.232], [-4.728, -2.727, -7.292], [-3.139, 0.016, -7.288], [-7.855, -8.186, -7.309], [-3.125, -1.822, -7.635], [-3.122, 3.641, -8.042], [-6.327, -1.864, -7.969], [-6.296, -5.447, -7.254], [-7.84, -4.496, -7.917], [-1.567, 2.788, -7.253], [-7.876, -2.713, -5.349], [-6.288, -0.011, -5.399], [-4.685, 2.696, -5.39], [-6.297, -5.452, -5.366], [-4.738, -2.737, -5.357], [-3.143, 0.02, -5.363], [-9.429, -5.422, -5.362], [0.007, -0.006, -5.392], [-9.449, -1.816, -4.804], [-4.711, -4.547, -4.824], [-3.134, -1.826, -4.874], [-7.859, -4.53, -4.802], [-6.289, -1.815, -4.815], [-4.721, 0.899, -4.823], [-3.154, 3.63, -4.819], [-1.568, 0.915, -4.831], [-9.436, -1.816, -2.846], [-4.718, -4.54, -2.846], [-3.145, -1.816, -2.846], [-7.864, -4.54, -2.846], [-6.291, -1.816, -2.846], [-4.718, 0.908, -2.846], [-3.145, 3.632, -2.846], [-1.573, 0.908, -2.846], [-7.864, -2.724, -2.178], [-6.291, 0.0, -2.178], [-4.718, 2.724, -2.178], [-6.291, -5.448, -2.178], [-4.718, -2.724, -2.178], [-3.145, 0.0, -2.178], [-9.436, -5.448, -2.178], [0.0, 0.0, -2.178], [-7.864, -2.724, -0.286], [-6.291, 0.0, -0.286], [-4.718, 2.724, -0.286], [-6.291, -5.448, -0.286], [-4.718, -2.724, -0.286], [-3.145, 0.0, -0.286], [-9.436, -5.448, -0.286], [0.0, 0.0, -0.286], [-9.436, -1.816, 0.286], [-4.718, -4.54, 0.286], [-3.145, -1.816, 0.286], [-7.864, -4.54, 0.286], [-6.291, -1.816, 0.286], [-4.718, 0.908, 0.286], [-3.145, 3.632, 0.286], [-1.573, 0.908, 0.286], [-9.436, -1.816, 2.252], [-4.718, -4.54, 2.252], [-3.145, -1.816, 2.252], [-7.864, -4.54, 2.252], [-6.291, -1.816, 2.252], [-4.718, 0.908, 2.252], [-3.145, 3.632, 2.252], [-1.573, 0.908, 2.252], [-7.864, -2.724, 2.919], [-6.291, 0.0, 2.919], [-4.718, 2.724, 2.919], [-6.291, -5.448, 2.919], [-4.718, -2.724, 2.919], [-3.145, 0.0, 2.919], [-9.436, -5.448, 2.919], [0.0, 0.0, 2.919], [-7.862, -2.722, 4.809], [-6.294, -0.001, 4.808], [-4.717, 2.725, 4.804], [-6.29, -5.446, 4.81], [-4.72, -2.724, 4.809], [-3.144, -0.001, 4.805], [-9.431, -5.447, 4.807], [0.003, 0.002, 4.807], [-9.435, -1.815, 5.402], [-4.722, -4.54, 5.399], [-3.147, -1.819, 5.387], [-7.86, -4.536, 5.4], [-6.294, -1.818, 5.401], [-4.72, 0.906, 5.374], [-3.141, 3.632, 5.385], [-1.571, 0.908, 5.387], [-4.726, 0.905, 7.316], [-1.572, 0.91, 7.337], [-3.131, 3.632, 7.334], [-3.148, -1.822, 7.338], [-7.853, -4.528, 7.356], [-9.44, -1.815, 7.359], [-4.726, -4.535, 7.356], [-6.297, -1.816, 7.359], [-3.156, 0.001, 7.987], [-4.706, 2.718, 7.989], [-9.418, -5.445, 8.019], [-6.294, 0.005, 8.013], [-0.008, -0.005, 8.024], [-4.721, -2.718, 8.043], [-6.294, -5.451, 8.053], [-7.872, -2.715, 8.066], [-3.172, 0.002, 9.853], [-4.673, 2.703, 9.856], [-9.404, -5.447, 9.896], [-6.294, 0.012, 9.889], [-0.031, -0.026, 9.902], [-6.287, -5.456, 9.937], [-4.715, -2.713, 9.931], [-7.88, -2.701, 9.959], [-3.087, -1.808, 10.428], [-1.618, 0.902, 10.452], [-3.104, 3.606, 10.472], [-4.732, 0.91, 10.481], [-4.719, -4.534, 10.487], [-6.292, -1.79, 10.514], [-9.502, -1.833, 10.55], [-7.84, -4.517, 10.542], [-2.682, -1.789, 12.314], [-2.026, 0.972, 12.379], [-4.603, -4.608, 12.451], [-2.9, 3.461, 12.48], [-7.618, -4.436, 12.496], [-4.898, 0.954, 12.503], [-6.296, -1.517, 12.495], [-9.956, -1.945, 12.504], [-0.736, -0.362, 13.836], [-6.077, -5.777, 13.956], [-3.421, -3.18, 13.943], [-3.448, -0.38, 13.954], [-6.064, -3.284, 13.96], [-8.716, -5.91, 13.946], [-7.702, -1.754, 15.128], [-2.462, 3.745, 15.26], [-5.069, 1.025, 15.285], [-4.853, -1.759, 15.286], [-2.01, -1.802, 15.464], [-7.258, -7.242, 15.526], [-2.181, 0.934, 15.422], [-7.496, -4.491, 15.438], [-4.641, -4.554, 15.555], [-6.27, -2.999, 16.772], [-3.659, -0.318, 16.766], [-8.923, -5.743, 16.82], [-6.279, -0.449, 16.859], [-3.667, 2.295, 16.889], [-8.935, -3.15, 16.901], [-4.783, -4.361, 18.166], [-2.17, -1.666, 18.13], [-7.444, -7.102, 18.171], [-5.1, 1.027, 18.273], [-2.496, 3.745, 18.319], [-7.719, -1.667, 18.257], [-4.859, -1.738, 18.422], [-2.285, 0.97, 18.456], [-7.484, -4.454, 18.407], [-6.472, -0.238, 19.704], [-3.924, 2.444, 19.751], [-9.126, -2.948, 19.685], [-3.363, -3.068, 19.772], [-0.829, -0.393, 19.796], [-6.008, -5.815, 19.738]]}, "structure_relaxed_in_r2scan": {"lattice_angstrom": [[-3.145, 5.448, 0.0], [-7.864, -8.172, 0.0], [2.354, 1.354, 34.936]], "species": ["Ga", "Ga", "Ga", "Ga", "Ga", "Ga", "Ga", "Ga", "Ga", "Ni", "Ni", "Ni", "Ni", "Ni", "Ni", "Ga", "Ga", "Ga", "Ga", "Ga", "Ga", "Ga", "Ga", "Ga", "N", "N", "N", "Ga", "Ga", "Ga", "N", "Ga", "N", "N", "N", "N", "N", "Ga", "Ga", "Ga", "N", "Ga", "N", "Al", "Al", "Al", "Al", "Al", "Al", "Al", "Al", "N", "N", "N", "N", "N", "N", "N", "N", "Ga", "Ga", "Ga", "Ga", "Ga", "Ga", "Ga", "Ga", "N", "N", "N", "N", "N", "N", "N", "N", "Al", "Al", "Al", "Al", "Al", "Al", "Al", "Al", "N", "N", "N", "N", "N", "N", "N", "N", "Ga", "Ga", "Ga", "Ga", "Ga", "Ga", "Ga", "Ga", "N", "N", "N", "N", "N", "N", "N", "N", "Al", "Al", "Al", "Al", "Al", "Al", "Al", "Al", "N", "N", "N", "N", "N", "N", "N", "N", "Ga", "Ga", "Ga", "Ga", "Ga", "Ga", "Ga", "Ga", "N", "N", "N", "N", "N", "N", "N", "N", "Al", "Al", "Al", "Al", "Al", "Al", "Al", "Al", "N", "N", "N", "N", "N", "N", "N", "N", "Ga", "Ga", "Ga", "Ga", "Ga", "Ga", "Ga", "Ga", "Ni", "Ni", "Ni", "Ni", "Ni", "Ni", "Ga", "Ga", "Ga", "Ga", "Ga", "Ga", "Ga", "Ga", "Ga", "Ni", "Ni", "Ni", "Ni", "Ni", "Ni", "Ga", "Ga", "Ga", "Ga", "Ga", "Ga", "Ga", "Ga", "Ga", "Ni", "Ni", "Ni", "Ni", "Ni", "Ni"], "cartesian_positions_angstrom": [[-2.052, -0.255, -13.851], [-7.158, -5.71, -13.862], [-4.585, -2.921, -13.739], [-2.111, 2.502, -13.91], [-7.4, -2.896, -13.839], [-4.876, -0.241, -13.784], [-4.842, 2.406, -13.803], [-10.011, -3.1, -13.775], [-7.512, -0.303, -13.47], [-6.022, -4.246, -12.481], [-0.586, 1.032, -12.604], [-3.402, 1.193, -12.365], [-3.453, -1.384, -12.155], [-8.547, -4.539, -12.21], [-6.098, -1.739, -11.926], [-9.986, -3.003, -11.184], [-4.944, 2.573, -11.163], [-4.257, -3.265, -11.07], [-4.784, -0.053, -10.589], [-1.853, -0.137, -10.967], [-2.552, 2.74, -10.552], [-7.856, -0.706, -10.731], [-6.786, -3.566, -10.238], [-7.784, -6.016, -10.516], [-9.411, -1.64, -9.928], [-4.906, -4.47, -9.784], [-1.522, 1.274, -9.703], [-9.436, -1.798, -7.984], [-4.711, -4.556, -7.911], [-1.55, 0.966, -7.859], [-4.689, 2.651, -7.37], [-4.724, 0.789, -8.148], [-6.286, -0.044, -7.301], [-7.899, -2.693, -7.226], [-4.718, -2.715, -7.288], [-3.126, 0.01, -7.27], [-7.852, -8.188, -7.302], [-3.118, -1.815, -7.756], [-3.106, 3.63, -8.048], [-6.331, -1.866, -7.994], [-6.292, -5.448, -7.243], [-7.821, -4.487, -7.958], [-1.54, 2.791, -7.242], [-7.874, -2.713, -5.358], [-6.283, -0.014, -5.406], [-4.693, 2.694, -5.418], [-6.297, -5.452, -5.372], [-4.727, -2.729, -5.373], [-3.14, 0.009, -5.373], [-9.424, -5.422, -5.371], [0.009, -0.01, -5.401], [-9.448, -1.816, -4.789], [-4.71, -4.544, -4.812], [-3.13, -1.828, -4.836], [-7.857, -4.529, -4.785], [-6.287, -1.818, -4.799], [-4.717, 0.898, -4.811], [-3.153, 3.626, -4.81], [-1.566, 0.914, -4.813], [-9.436, -1.816, -2.846], [-4.718, -4.54, -2.846], [-3.145, -1.816, -2.846], [-7.864, -4.54, -2.846], [-6.291, -1.816, -2.846], [-4.718, 0.908, -2.846], [-3.145, 3.632, -2.846], [-1.573, 0.908, -2.846], [-7.864, -2.724, -2.178], [-6.291, 0.0, -2.178], [-4.718, 2.724, -2.178], [-6.291, -5.448, -2.178], [-4.718, -2.724, -2.178], [-3.145, 0.0, -2.178], [-9.436, -5.448, -2.178], [0.0, 0.0, -2.178], [-7.864, -2.724, -0.286], [-6.291, 0.0, -0.286], [-4.718, 2.724, -0.286], [-6.291, -5.448, -0.286], [-4.718, -2.724, -0.286], [-3.145, 0.0, -0.286], [-9.436, -5.448, -0.286], [0.0, 0.0, -0.286], [-9.436, -1.816, 0.286], [-4.718, -4.54, 0.286], [-3.145, -1.816, 0.286], [-7.864, -4.54, 0.286], [-6.291, -1.816, 0.286], [-4.718, 0.908, 0.286], [-3.145, 3.632, 0.286], [-1.573, 0.908, 0.286], [-9.436, -1.816, 2.252], [-4.718, -4.54, 2.252], [-3.145, -1.816, 2.252], [-7.864, -4.54, 2.252], [-6.291, -1.816, 2.252], [-4.718, 0.908, 2.252], [-3.145, 3.632, 2.252], [-1.573, 0.908, 2.252], [-7.864, -2.724, 2.919], [-6.291, 0.0, 2.919], [-4.718, 2.724, 2.919], [-6.291, -5.448, 2.919], [-4.718, -2.724, 2.919], [-3.145, 0.0, 2.919], [-9.436, -5.448, 2.919], [0.0, 0.0, 2.919], [-7.86, -2.723, 4.819], [-6.292, -0.003, 4.818], [-4.714, 2.724, 4.814], [-6.287, -5.448, 4.82], [-4.718, -2.726, 4.817], [-3.142, -0.003, 4.814], [-9.428, -5.447, 4.816], [0.006, 0.0, 4.816], [-9.432, -1.816, 5.398], [-4.719, -4.54, 5.396], [-3.144, -1.821, 5.38], [-7.856, -4.536, 5.397], [-6.29, -1.82, 5.397], [-4.717, 0.905, 5.37], [-3.137, 3.632, 5.381], [-1.567, 0.907, 5.381], [-4.717, 0.902, 7.326], [-1.563, 0.907, 7.345], [-3.12, 3.631, 7.345], [-3.138, -1.825, 7.346], [-7.842, -4.529, 7.367], [-9.431, -1.817, 7.37], [-4.717, -4.536, 7.367], [-6.286, -1.821, 7.37], [-3.146, -0.002, 7.972], [-4.695, 2.718, 7.971], [-9.406, -5.449, 8.004], [-6.286, 0.001, 7.996], [0.0, -0.005, 8.015], [-4.708, -2.72, 8.037], [-6.282, -5.453, 8.042], [-7.862, -2.716, 8.057], [-3.166, -0.009, 9.86], [-4.665, 2.699, 9.857], [-9.395, -5.455, 9.901], [-6.281, 0.009, 9.89], [-0.025, -0.033, 9.916], [-6.27, -5.458, 9.946], [-4.688, -2.718, 9.954], [-7.864, -2.705, 9.972], [-3.066, -1.811, 10.428], [-1.616, 0.899, 10.438], [-3.088, 3.6, 10.442], [-4.725, 0.904, 10.439], [-4.702, -4.542, 10.476], [-6.27, -1.793, 10.501], [-9.49, -1.838, 10.542], [-7.825, -4.524, 10.52], [-2.568, -1.798, 12.339], [-2.076, 0.952, 12.372], [-4.562, -4.651, 12.453], [-2.909, 3.431, 12.466], [-7.592, -4.453, 12.471], [-4.896, 1.027, 12.48], [-6.238, -1.478, 12.489], [-10.003, -1.914, 12.501], [-0.742, -0.373, 13.789], [-6.084, -5.752, 13.927], [-3.499, -3.142, 13.926], [-3.538, -0.386, 13.907], [-6.1, -3.269, 13.924], [-8.751, -5.888, 13.895], [-7.727, -1.734, 15.097], [-2.508, 3.748, 15.222], [-5.124, 1.036, 15.237], [-4.892, -1.751, 15.277], [-2.058, -1.793, 15.419], [-7.283, -7.235, 15.465], [-2.202, 0.923, 15.344], [-7.529, -4.483, 15.389], [-4.681, -4.547, 15.53], [-6.308, -3.003, 16.729], [-3.675, -0.294, 16.703], [-8.965, -5.743, 16.743], [-6.299, -0.441, 16.817], [-3.69, 2.288, 16.821], [-8.958, -3.15, 16.834], [-4.808, -4.355, 18.132], [-2.19, -1.661, 18.074], [-7.466, -7.096, 18.102], [-5.118, 1.032, 18.221], [-2.525, 3.743, 18.249], [-7.733, -1.667, 18.205], [-4.885, -1.735, 18.362], [-2.306, 0.973, 18.404], [-7.518, -4.47, 18.341], [-6.482, -0.226, 19.661], [-3.955, 2.44, 19.714], [-9.144, -2.953, 19.626], [-3.387, -3.054, 19.727], [-0.831, -0.391, 19.721], [-6.037, -5.835, 19.691]]}}, {"contact_face": "(0001)", "contact_strains_percent": [3.5, 3.5], "area_angstrom2": 60.0, "formula": "Al35Ga63N63Ni23", "electron_barrier_eV": 1.8, "hole_barrier_eV": 2.39, "interface_energy_J_per_m2": 2.28, "rough_electron_barrier_at_the_opposite_face_eV": 1.03, "k_mesh": [4, 4, 1], "largest_force_eV_per_angstrom": 0.076, "relaxation_settled": true, "thickest_mixed_layer_angstrom": 0.0, "contact_atoms": 58, "contact_atoms_over_3.6_angstrom_from_the_semiconductors": 40, "structure_from_the_learned_potential": {"lattice_angstrom": [[6.291, 5.448, 0.0], [-7.864, 2.724, 0.0], [-1.598, 0.85, 36.997]], "species": ["Ga", "Ga", "Ga", "Ga", "Ni", "Ni", "Ni", "Ni", "Ga", "Ga", "Ga", "Ga", "Ni", "Ni", "Ni", "Al", "Al", "Al", "Al", "N", "N", "Al", "N", "N", "N", "N", "Al", "N", "Al", "Ga", "N", "Ga", "Ga", "Ga", "Ga", "N", "N", "N", "N", "N", "N", "Ga", "Ga", "Al", "Al", "Al", "Al", "Al", "Al", "Al", "N", "N", "N", "N", "N", "N", "N", "Ga", "Ga", "Ga", "Ga", "Ga", "Ga", "Ga", "N", "N", "N", "N", "N", "N", "N", "Al", "Al", "Al", "Al", "Al", "Al", "Al", "N", "N", "N", "N", "N", "N", "N", "Ga", "Ga", "Ga", "Ga", "Ga", "Ga", "Ga", "N", "N", "N", "N", "N", "N", "N", "Al", "Al", "Al", "Al", "Al", "Al", "Al", "N", "N", "N", "N", "N", "N", "N", "Ga", "Ga", "Ga", "Ga", "Ga", "Ga", "Ga", "N", "N", "N", "N", "N", "N", "N", "Al", "Al", "Al", "Al", "Al", "Al", "Al", "N", "N", "N", "N", "N", "N", "N", "Ga", "Ga", "Ga", "Ga", "Ga", "Ga", "Ga", "Ni", "Ni", "Ni", "Ni", "Ga", "Ga", "Ga", "Ga", "Ni", "Ni", "Ni", "Ni", "Ga", "Ga", "Ga", "Ga", "Ga", "Ga", "Ga", "Ga", "Ni", "Ni", "Ni", "Ni", "Ga", "Ga", "Ga", "Ga", "Ni", "Ni", "Ni", "Ni", "Ga", "Ga", "Ga", "Ga"], "cartesian_positions_angstrom": [[-2.337, 4.083, -14.554], [4.72, 5.429, -14.555], [0.787, 6.817, -14.549], [1.581, 2.72, -14.276], [-4.761, 3.575, -13.341], [-0.799, 2.343, -13.346], [2.444, 4.973, -13.342], [-1.562, 6.358, -13.383], [-3.135, 1.815, -12.971], [-0.013, 4.53, -12.946], [-7.05, 3.163, -12.94], [-3.919, 5.922, -12.943], [-2.493, 4.081, -12.257], [4.796, 5.579, -12.259], [0.88, 6.682, -12.253], [-1.489, 2.672, -10.606], [3.064, 5.401, -10.612], [-1.535, 8.101, -10.406], [-0.076, 5.447, -10.41], [1.547, 6.39, -10.008], [-3.099, 3.633, -10.002], [-3.103, 5.508, -10.405], [-1.59, 0.864, -10.006], [-6.286, 3.642, -9.892], [0.011, 3.62, -9.89], [3.135, 3.626, -9.89], [-4.713, 2.818, -10.608], [-1.571, 6.353, -9.768], [1.574, 2.722, -10.282], [-1.582, 0.896, -7.952], [-4.701, 2.723, -7.304], [-0.008, 3.628, -7.885], [-1.571, 6.354, -7.83], [3.15, 3.64, -7.886], [-6.283, 3.623, -7.885], [1.574, 2.722, -7.284], [-1.578, 2.708, -7.303], [3.138, 5.46, -7.304], [-3.155, 5.429, -7.274], [6.282, 5.464, -7.275], [0.022, 5.446, -7.274], [1.571, 6.369, -7.954], [-3.129, 3.625, -7.952], [-4.71, 2.722, -5.376], [-3.147, 5.438, -5.362], [-1.574, 2.718, -5.376], [0.012, 5.448, -5.362], [-0.004, 0.008, -5.362], [1.574, 2.723, -5.366], [3.145, 5.452, -5.376], [-6.285, 3.629, -4.827], [3.145, 3.634, -4.828], [-3.143, 3.625, -4.822], [-1.572, 6.355, -4.83], [-1.578, 0.908, -4.822], [-0.002, 3.628, -4.827], [1.578, 6.359, -4.821], [-6.291, 3.632, -2.846], [3.145, 3.632, -2.846], [-3.145, 3.632, -2.846], [-1.573, 6.356, -2.846], [-1.573, 0.908, -2.846], [0.0, 3.632, -2.846], [1.573, 6.356, -2.846], [-4.718, 2.724, -2.178], [-3.145, 5.448, -2.178], [-1.573, 2.724, -2.178], [0.0, 5.448, -2.178], [0.0, 0.0, -2.178], [1.573, 2.724, -2.178], [3.145, 5.448, -2.178], [-4.718, 2.724, -0.286], [-3.145, 5.448, -0.286], [-1.573, 2.724, -0.286], [0.0, 5.448, -0.286], [0.0, 0.0, -0.286], [1.573, 2.724, -0.286], [3.145, 5.448, -0.286], [-6.291, 3.632, 0.286], [3.145, 3.632, 0.286], [-3.145, 3.632, 0.286], [-1.573, 6.356, 0.286], [-1.573, 0.908, 0.286], [0.0, 3.632, 0.286], [1.573, 6.356, 0.286], [-6.291, 3.632, 2.252], [3.145, 3.632, 2.252], [-3.145, 3.632, 2.252], [-1.573, 6.356, 2.252], [-1.573, 0.908, 2.252], [0.0, 3.632, 2.252], [1.573, 6.356, 2.252], [-4.718, 2.724, 2.919], [-3.145, 5.448, 2.919], [-1.573, 2.724, 2.919], [0.0, 5.448, 2.919], [0.0, 0.0, 2.919], [1.573, 2.724, 2.919], [3.145, 5.448, 2.919], [-4.717, 2.725, 4.816], [-3.142, 5.449, 4.807], [-1.571, 2.724, 4.805], [0.001, 5.448, 4.805], [0.0, 0.002, 4.807], [1.574, 2.725, 4.806], [3.146, 5.447, 4.806], [-6.296, 3.637, 5.39], [3.146, 3.631, 5.394], [-3.138, 3.634, 5.391], [-1.57, 6.356, 5.394], [-1.575, 0.909, 5.394], [-0.001, 3.632, 5.394], [1.572, 6.348, 5.391], [-0.001, 3.634, 7.345], [-1.579, 0.911, 7.345], [3.147, 3.631, 7.345], [-1.568, 6.359, 7.345], [1.57, 6.338, 7.344], [-3.127, 3.639, 7.344], [-6.304, 3.646, 7.344], [-4.717, 2.723, 7.95], [-3.14, 5.46, 8.028], [6.276, 5.448, 8.023], [3.151, 5.44, 8.037], [1.568, 2.743, 8.04], [-1.559, 2.721, 8.051], [-0.009, 5.439, 8.051], [-4.715, 2.729, 9.799], [-3.129, 5.465, 9.907], [-0.017, 0.003, 9.899], [3.15, 5.428, 9.918], [1.563, 2.745, 9.928], [-1.553, 2.727, 9.941], [-0.007, 5.43, 9.941], [-6.291, 3.633, 10.37], [-3.152, 3.637, 10.399], [1.584, 6.364, 10.416], [3.147, 3.613, 10.543], [-1.558, 6.368, 10.539], [-1.59, 0.911, 10.55], [0.0, 3.63, 10.621], [-6.164, 3.497, 12.29], [-3.365, 3.575, 12.324], [1.514, 6.63, 12.328], [3.272, 3.304, 12.51], [-1.369, 6.644, 12.514], [-1.805, 0.918, 12.518], [-0.001, 3.605, 12.677], [4.71, 4.504, 13.992], [-2.034, 2.917, 14.003], [0.468, 5.651, 14.043], [1.556, 2.16, 14.033], [-1.734, 5.283, 14.784], [2.335, 4.222, 14.829], [-4.736, 2.671, 14.772], [-0.628, 1.242, 14.882], [-0.019, 3.584, 15.45], [-4.007, 4.95, 15.334], [3.174, 6.364, 15.316], [-0.774, 7.6, 15.349], [1.591, 1.781, 16.414], [-2.379, 3.107, 16.397], [4.709, 4.471, 16.391], [0.735, 5.855, 16.419], [-0.017, 3.573, 17.807], [-3.926, 4.923, 17.727], [3.112, 6.292, 17.715], [-0.794, 7.682, 17.731], [1.563, 1.757, 18.814], [-2.379, 3.122, 18.806], [4.704, 4.483, 18.777], [0.778, 5.849, 18.816], [-0.799, 1.31, 19.462], [-4.731, 2.667, 19.49], [2.34, 4.028, 19.466], [-1.582, 5.387, 19.466], [-0.015, 3.575, 20.192], [-3.946, 4.944, 20.1], [3.139, 6.298, 20.096], [-0.804, 7.659, 20.103], [1.522, 1.798, 21.212], [-2.322, 3.122, 21.206], [4.702, 4.481, 21.177], [0.747, 5.794, 21.212]]}, "structure_relaxed_in_r2scan": {"lattice_angstrom": [[6.291, 5.448, 0.0], [-7.864, 2.724, 0.0], [-1.727, 0.823, 37.058]], "species": ["Ga", "Ga", "Ga", "Ga", "Ni", "Ni", "Ni", "Ni", "Ga", "Ga", "Ga", "Ga", "Ni", "Ni", "Ni", "Al", "Al", "Al", "Al", "N", "N", "Al", "N", "N", "N", "N", "Al", "N", "Al", "Ga", "N", "Ga", "Ga", "Ga", "Ga", "N", "N", "N", "N", "N", "N", "Ga", "Ga", "Al", "Al", "Al", "Al", "Al", "Al", "Al", "N", "N", "N", "N", "N", "N", "N", "Ga", "Ga", "Ga", "Ga", "Ga", "Ga", "Ga", "N", "N", "N", "N", "N", "N", "N", "Al", "Al", "Al", "Al", "Al", "Al", "Al", "N", "N", "N", "N", "N", "N", "N", "Ga", "Ga", "Ga", "Ga", "Ga", "Ga", "Ga", "N", "N", "N", "N", "N", "N", "N", "Al", "Al", "Al", "Al", "Al", "Al", "Al", "N", "N", "N", "N", "N", "N", "N", "Ga", "Ga", "Ga", "Ga", "Ga", "Ga", "Ga", "N", "N", "N", "N", "N", "N", "N", "Al", "Al", "Al", "Al", "Al", "Al", "Al", "N", "N", "N", "N", "N", "N", "N", "Ga", "Ga", "Ga", "Ga", "Ga", "Ga", "Ga", "Ni", "Ni", "Ni", "Ni", "Ga", "Ga", "Ga", "Ga", "Ni", "Ni", "Ni", "Ni", "Ga", "Ga", "Ga", "Ga", "Ga", "Ga", "Ga", "Ga", "Ni", "Ni", "Ni", "Ni", "Ga", "Ga", "Ga", "Ga", "Ni", "Ni", "Ni", "Ni", "Ga", "Ga", "Ga", "Ga"], "cartesian_positions_angstrom": [[-2.312, 4.113, -14.679], [4.717, 5.511, -14.677], [0.818, 6.872, -14.663], [1.581, 2.762, -14.29], [-4.739, 3.632, -13.377], [-0.806, 2.36, -13.419], [2.433, 5.032, -13.393], [-1.556, 6.4, -13.475], [-3.136, 1.864, -12.99], [-0.003, 4.569, -13.003], [-7.048, 3.206, -12.986], [-3.907, 5.967, -12.98], [-2.423, 4.14, -12.41], [4.792, 5.58, -12.401], [0.843, 6.752, -12.392], [-1.533, 2.705, -10.61], [3.096, 5.42, -10.625], [-1.58, 8.118, -10.472], [-0.046, 5.476, -10.474], [1.568, 6.373, -9.945], [-3.132, 3.616, -9.923], [-3.1, 5.454, -10.462], [-1.593, 0.9, -9.949], [-6.303, 3.638, -9.908], [0.011, 3.634, -9.916], [3.145, 3.621, -9.915], [-4.719, 2.781, -10.601], [-1.576, 6.354, -9.814], [1.575, 2.721, -10.314], [-1.585, 0.906, -7.968], [-4.717, 2.721, -7.282], [-0.011, 3.635, -7.926], [-1.574, 6.355, -7.883], [3.154, 3.64, -7.926], [-6.292, 3.62, -7.921], [1.573, 2.724, -7.288], [-1.574, 2.717, -7.283], [3.141, 5.453, -7.287], [-3.153, 5.436, -7.269], [6.28, 5.459, -7.271], [0.012, 5.447, -7.271], [1.574, 6.364, -7.966], [-3.141, 3.622, -7.954], [-4.717, 2.722, -5.382], [-3.149, 5.443, -5.374], [-1.574, 2.721, -5.383], [0.006, 5.447, -5.376], [-0.005, 0.005, -5.375], [1.572, 2.724, -5.382], [3.144, 5.45, -5.384], [-6.29, 3.633, -4.814], [3.143, 3.634, -4.814], [-3.146, 3.628, -4.811], [-1.573, 6.356, -4.814], [-1.576, 0.908, -4.81], [-0.001, 3.63, -4.814], [1.574, 6.357, -4.81], [-6.291, 3.632, -2.846], [3.145, 3.632, -2.846], [-3.145, 3.632, -2.846], [-1.573, 6.356, -2.846], [-1.573, 0.908, -2.846], [0.0, 3.632, -2.846], [1.573, 6.356, -2.846], [-4.718, 2.724, -2.178], [-3.145, 5.448, -2.178], [-1.573, 2.724, -2.178], [0.0, 5.448, -2.178], [0.0, 0.0, -2.178], [1.573, 2.724, -2.178], [3.145, 5.448, -2.178], [-4.718, 2.724, -0.286], [-3.145, 5.448, -0.286], [-1.573, 2.724, -0.286], [0.0, 5.448, -0.286], [0.0, 0.0, -0.286], [1.573, 2.724, -0.286], [3.145, 5.448, -0.286], [-6.291, 3.632, 0.286], [3.145, 3.632, 0.286], [-3.145, 3.632, 0.286], [-1.573, 6.356, 0.286], [-1.573, 0.908, 0.286], [0.0, 3.632, 0.286], [1.573, 6.356, 0.286], [-6.291, 3.632, 2.252], [3.145, 3.632, 2.252], [-3.145, 3.632, 2.252], [-1.573, 6.356, 2.252], [-1.573, 0.908, 2.252], [0.0, 3.632, 2.252], [1.573, 6.356, 2.252], [-4.718, 2.724, 2.919], [-3.145, 5.448, 2.919], [-1.573, 2.724, 2.919], [0.0, 5.448, 2.919], [0.0, 0.0, 2.919], [1.573, 2.724, 2.919], [3.145, 5.448, 2.919], [-4.702, 2.723, 4.822], [-3.128, 5.447, 4.814], [-1.557, 2.724, 4.814], [0.014, 5.447, 4.81], [0.014, 0.001, 4.816], [1.588, 2.725, 4.815], [3.16, 5.445, 4.812], [-6.277, 3.635, 5.381], [3.165, 3.631, 5.387], [-3.123, 3.634, 5.386], [-1.553, 6.355, 5.386], [-1.561, 0.908, 5.386], [0.016, 3.634, 5.386], [1.588, 6.347, 5.385], [0.032, 3.638, 7.348], [-1.549, 0.906, 7.35], [3.184, 3.631, 7.351], [-1.535, 6.353, 7.35], [1.604, 6.333, 7.349], [-3.095, 3.636, 7.352], [-6.266, 3.64, 7.346], [-4.68, 2.714, 7.944], [-3.105, 5.455, 8.018], [6.316, 5.445, 7.995], [3.181, 5.439, 8.035], [1.604, 2.738, 8.005], [-1.523, 2.717, 8.021], [0.029, 5.444, 8.045], [-4.657, 2.719, 9.811], [-3.086, 5.457, 9.921], [0.041, -0.004, 9.882], [3.192, 5.417, 9.941], [1.607, 2.736, 9.903], [-1.512, 2.724, 9.927], [0.042, 5.444, 9.959], [-6.233, 3.629, 10.329], [-3.094, 3.625, 10.376], [1.641, 6.363, 10.462], [3.182, 3.596, 10.52], [-1.518, 6.378, 10.528], [-1.527, 0.899, 10.498], [0.047, 3.634, 10.556], [-6.054, 3.514, 12.267], [-3.329, 3.538, 12.326], [1.54, 6.65, 12.414], [3.223, 3.165, 12.491], [-1.361, 6.76, 12.519], [-1.578, 0.873, 12.462], [0.022, 3.633, 12.582], [4.593, 4.441, 13.943], [-1.829, 2.799, 13.844], [0.289, 5.647, 14.004], [1.36, 2.17, 14.006], [-1.975, 5.128, 14.538], [2.191, 4.29, 14.644], [-5.13, 2.722, 14.934], [-0.751, 1.108, 14.982], [-0.145, 3.561, 15.487], [-4.272, 5.013, 15.351], [2.906, 6.474, 15.194], [-1.078, 7.33, 15.405], [1.416, 1.93, 16.438], [-2.575, 3.12, 16.248], [4.474, 4.433, 16.344], [0.594, 5.793, 16.392], [-0.19, 3.618, 17.823], [-4.038, 4.908, 17.711], [2.979, 6.331, 17.643], [-0.91, 7.702, 17.713], [1.439, 1.748, 18.817], [-2.489, 3.159, 18.738], [4.564, 4.517, 18.725], [0.678, 5.858, 18.807], [-0.928, 1.331, 19.426], [-4.844, 2.672, 19.474], [2.219, 4.035, 19.441], [-1.71, 5.426, 19.441], [-0.139, 3.59, 20.205], [-4.068, 4.957, 20.058], [3.024, 6.314, 20.039], [-0.931, 7.679, 20.066], [1.402, 1.834, 21.215], [-2.424, 3.147, 21.164], [4.59, 4.512, 21.141], [0.628, 5.792, 21.204]]}}, {"contact_face": "(0001)", "contact_strains_percent": [3.5, 3.5], "area_angstrom2": 60.0, "formula": "Al35Ga64N63Ni22", "electron_barrier_eV": 2.04, "hole_barrier_eV": 2.14, "interface_energy_J_per_m2": 2.31, "rough_electron_barrier_at_the_opposite_face_eV": 1.26, "k_mesh": [4, 4, 1], "largest_force_eV_per_angstrom": 0.033, "relaxation_settled": true, "thickest_mixed_layer_angstrom": 0.0, "contact_atoms": 58, "contact_atoms_over_3.6_angstrom_from_the_semiconductors": 41, "structure_from_the_learned_potential": {"lattice_angstrom": [[6.291, 5.448, 0.0], [-7.864, 2.724, 0.0], [0.793, 3.178, 37.329]], "species": ["Ga", "Ga", "Ga", "Ga", "Ga", "Ga", "Ga", "Ga", "Ni", "Ni", "Ni", "Ni", "Ga", "Ga", "Ga", "Ga", "Ni", "Al", "Al", "Al", "Al", "Al", "Al", "N", "N", "N", "N", "N", "N", "N", "Al", "Ga", "Ga", "Ga", "Ga", "Ga", "Ga", "Ga", "N", "N", "N", "N", "N", "N", "N", "Al", "Al", "Al", "Al", "Al", "Al", "Al", "N", "N", "N", "N", "N", "N", "N", "Ga", "Ga", "Ga", "Ga", "Ga", "Ga", "Ga", "N", "N", "N", "N", "N", "N", "N", "Al", "Al", "Al", "Al", "Al", "Al", "Al", "N", "N", "N", "N", "N", "N", "N", "Ga", "Ga", "Ga", "Ga", "Ga", "Ga", "Ga", "N", "N", "N", "N", "N", "N", "N", "Al", "Al", "Al", "Al", "Al", "Al", "Al", "N", "N", "N", "N", "N", "N", "N", "Ga", "Ga", "Ga", "Ga", "Ga", "Ga", "Ga", "N", "N", "N", "N", "N", "N", "N", "Al", "Al", "Al", "Al", "Al", "Al", "Al", "N", "N", "N", "N", "N", "N", "N", "Ga", "Ga", "Ga", "Ga", "Ni", "Ga", "Ga", "Ga", "Ga", "Ni", "Ni", "Ni", "Ni", "Ga", "Ga", "Ga", "Ga", "Ni", "Ni", "Ni", "Ni", "Ga", "Ga", "Ga", "Ga", "Ga", "Ga", "Ga", "Ga", "Ni", "Ni", "Ni", "Ni", "Ga", "Ga", "Ga", "Ga", "Ni", "Ni", "Ni", "Ni"], "cartesian_positions_angstrom": [[1.566, 2.723, -15.575], [-2.384, 4.032, -15.533], [0.825, 6.821, -15.545], [4.674, 5.486, -15.532], [-1.586, 6.353, -14.343], [-4.718, 3.628, -14.112], [2.347, 5.0, -14.111], [-0.799, 2.262, -14.103], [-2.339, 4.06, -13.103], [1.566, 2.722, -13.205], [0.788, 6.851, -13.115], [4.667, 5.435, -13.102], [-3.156, 1.814, -12.782], [0.003, 4.515, -12.871], [0.793, 0.474, -12.872], [3.896, 3.181, -12.866], [-1.57, 6.358, -12.049], [1.573, 2.723, -10.662], [3.226, 5.476, -10.528], [-4.727, 2.642, -10.52], [-3.134, 5.404, -10.394], [0.032, 5.473, -10.393], [6.254, 5.458, -10.391], [3.146, 3.643, -9.974], [-6.277, 3.624, -9.97], [1.619, 6.314, -9.875], [-0.011, 3.622, -9.971], [-3.199, 3.611, -9.87], [-1.572, 6.354, -9.862], [-1.558, 0.965, -9.873], [-1.635, 2.773, -10.524], [3.131, 3.64, -7.954], [-6.274, 3.639, -7.952], [1.592, 6.346, -7.895], [-0.001, 3.613, -7.952], [-3.16, 3.618, -7.893], [-1.572, 6.354, -7.842], [-1.575, 0.927, -7.894], [-1.572, 2.738, -7.274], [-3.165, 5.449, -7.292], [-7.852, 2.738, -7.293], [0.009, 5.429, -7.293], [1.573, 2.723, -7.306], [-4.731, 2.715, -7.275], [3.159, 5.438, -7.275], [-4.722, 2.722, -5.367], [-3.154, 5.448, -5.372], [-1.569, 2.728, -5.366], [0.006, 5.439, -5.373], [0.006, 0.007, -5.373], [1.574, 2.723, -5.384], [3.15, 5.443, -5.367], [-6.29, 3.634, -4.819], [3.142, 3.629, -4.819], [-3.147, 3.632, -4.821], [-1.572, 6.355, -4.833], [-1.57, 0.908, -4.821], [0.004, 3.629, -4.819], [1.573, 6.352, -4.821], [-6.291, 3.632, -2.846], [3.145, 3.632, -2.846], [-3.145, 3.632, -2.846], [-1.573, 6.356, -2.846], [-1.573, 0.908, -2.846], [0.0, 3.632, -2.846], [1.573, 6.356, -2.846], [-4.718, 2.724, -2.178], [-3.145, 5.448, -2.178], [-1.573, 2.724, -2.178], [0.0, 5.448, -2.178], [0.0, 0.0, -2.178], [1.573, 2.724, -2.178], [3.145, 5.448, -2.178], [-4.718, 2.724, -0.286], [-3.145, 5.448, -0.286], [-1.573, 2.724, -0.286], [0.0, 5.448, -0.286], [0.0, 0.0, -0.286], [1.573, 2.724, -0.286], [3.145, 5.448, -0.286], [-6.291, 3.632, 0.286], [3.145, 3.632, 0.286], [-3.145, 3.632, 0.286], [-1.573, 6.356, 0.286], [-1.573, 0.908, 0.286], [0.0, 3.632, 0.286], [1.573, 6.356, 0.286], [-6.291, 3.632, 2.252], [3.145, 3.632, 2.252], [-3.145, 3.632, 2.252], [-1.573, 6.356, 2.252], [-1.573, 0.908, 2.252], [0.0, 3.632, 2.252], [1.573, 6.356, 2.252], [-4.718, 2.724, 2.919], [-3.145, 5.448, 2.919], [-1.573, 2.724, 2.919], [0.0, 5.448, 2.919], [0.0, 0.0, 2.919], [1.573, 2.724, 2.919], [3.145, 5.448, 2.919], [-4.718, 2.72, 4.81], [-3.14, 5.45, 4.81], [-1.574, 2.722, 4.807], [0.001, 5.448, 4.806], [0.0, 0.004, 4.807], [1.57, 2.727, 4.809], [3.15, 5.447, 4.807], [-6.292, 3.632, 5.382], [3.146, 3.632, 5.382], [-3.145, 3.631, 5.382], [-1.564, 6.363, 5.395], [-1.572, 0.908, 5.406], [-0.01, 3.636, 5.396], [1.575, 6.345, 5.396], [3.147, 3.632, 7.33], [-3.147, 3.632, 7.33], [-6.29, 3.635, 7.331], [1.585, 6.324, 7.35], [-0.034, 3.64, 7.35], [-1.549, 6.384, 7.35], [-1.572, 0.909, 7.372], [1.551, 2.738, 7.975], [-3.124, 5.461, 7.974], [-4.719, 2.7, 7.975], [-1.601, 2.727, 8.055], [3.158, 5.424, 8.055], [0.016, 0.024, 8.055], [-0.0, 5.449, 8.071], [1.546, 2.731, 9.835], [-4.708, 2.698, 9.834], [-3.125, 5.471, 9.834], [3.216, 5.357, 9.951], [-1.686, 2.713, 9.952], [0.048, 0.107, 9.952], [0.002, 5.449, 9.962], [3.135, 3.507, 10.484], [-3.25, 3.706, 10.484], [-6.175, 3.687, 10.484], [-0.052, 3.606, 10.49], [-1.569, 6.417, 10.489], [1.624, 6.324, 10.49], [-1.571, 0.909, 10.542], [-4.715, 4.542, 11.828], [-0.304, 3.256, 12.337], [2.05, 6.285, 12.337], [-1.75, 6.8, 12.337], [-1.572, 0.915, 12.598], [3.786, 4.15, 13.526], [0.807, 1.2, 13.518], [-3.02, 2.817, 13.528], [0.001, 5.449, 13.691], [-4.716, 4.54, 14.216], [-0.792, 3.165, 14.594], [2.372, 5.9, 14.595], [-1.578, 7.274, 14.594], [-1.57, 0.907, 15.279], [1.572, 3.617, 15.346], [-2.369, 5.002, 15.346], [-5.489, 2.272, 15.349], [-0.0, 5.445, 16.02], [3.921, 4.056, 15.94], [-3.162, 2.747, 15.942], [0.821, 1.364, 15.929], [-0.798, 3.159, 17.0], [-4.712, 4.537, 16.907], [2.382, 5.896, 16.996], [-1.584, 7.276, 17.0], [0.001, 5.446, 18.372], [3.928, 4.06, 18.343], [-3.161, 2.735, 18.343], [0.811, 1.366, 18.314], [-0.788, 3.171, 19.405], [-4.717, 4.538, 19.384], [2.368, 5.902, 19.39], [-1.578, 7.268, 19.404], [-2.359, 4.992, 20.046], [1.572, 3.637, 20.068], [-5.499, 2.267, 20.068], [-1.575, 0.904, 20.064], [-0.013, 5.452, 20.739], [3.934, 4.072, 20.726], [-3.138, 2.733, 20.727], [0.79, 1.362, 20.665]]}, "structure_relaxed_in_r2scan": {"lattice_angstrom": [[6.291, 5.448, 0.0], [-7.864, 2.724, 0.0], [0.792, 3.195, 37.333]], "species": ["Ga", "Ga", "Ga", "Ga", "Ga", "Ga", "Ga", "Ga", "Ni", "Ni", "Ni", "Ni", "Ga", "Ga", "Ga", "Ga", "Ni", "Al", "Al", "Al", "Al", "Al", "Al", "N", "N", "N", "N", "N", "N", "N", "Al", "Ga", "Ga", "Ga", "Ga", "Ga", "Ga", "Ga", "N", "N", "N", "N", "N", "N", "N", "Al", "Al", "Al", "Al", "Al", "Al", "Al", "N", "N", "N", "N", "N", "N", "N", "Ga", "Ga", "Ga", "Ga", "Ga", "Ga", "Ga", "N", "N", "N", "N", "N", "N", "N", "Al", "Al", "Al", "Al", "Al", "Al", "Al", "N", "N", "N", "N", "N", "N", "N", "Ga", "Ga", "Ga", "Ga", "Ga", "Ga", "Ga", "N", "N", "N", "N", "N", "N", "N", "Al", "Al", "Al", "Al", "Al", "Al", "Al", "N", "N", "N", "N", "N", "N", "N", "Ga", "Ga", "Ga", "Ga", "Ga", "Ga", "Ga", "N", "N", "N", "N", "N", "N", "N", "Al", "Al", "Al", "Al", "Al", "Al", "Al", "N", "N", "N", "N", "N", "N", "N", "Ga", "Ga", "Ga", "Ga", "Ni", "Ga", "Ga", "Ga", "Ga", "Ni", "Ni", "Ni", "Ni", "Ga", "Ga", "Ga", "Ga", "Ni", "Ni", "Ni", "Ni", "Ga", "Ga", "Ga", "Ga", "Ga", "Ga", "Ga", "Ga", "Ni", "Ni", "Ni", "Ni", "Ga", "Ga", "Ga", "Ga", "Ni", "Ni", "Ni", "Ni"], "cartesian_positions_angstrom": [[1.551, 2.695, -15.555], [-2.405, 4.014, -15.528], [0.816, 6.789, -15.529], [4.658, 5.478, -15.535], [-1.584, 6.355, -14.356], [-4.72, 3.606, -14.104], [2.354, 4.968, -14.102], [-0.786, 2.259, -14.103], [-2.322, 4.019, -13.094], [1.568, 2.714, -13.171], [0.792, 6.854, -13.089], [4.659, 5.405, -13.112], [-3.14, 1.784, -12.763], [0.013, 4.518, -12.873], [0.779, 0.473, -12.878], [3.911, 3.137, -12.877], [-1.582, 6.345, -12.071], [1.57, 2.723, -10.662], [3.233, 5.468, -10.556], [-4.744, 2.643, -10.554], [-3.147, 5.409, -10.41], [0.037, 5.471, -10.419], [6.258, 5.466, -10.412], [3.142, 3.648, -9.946], [-6.277, 3.625, -9.942], [1.624, 6.315, -9.882], [-0.013, 3.626, -9.947], [-3.208, 3.612, -9.879], [-1.572, 6.355, -9.855], [-1.557, 0.973, -9.882], [-1.633, 2.79, -10.557], [3.13, 3.644, -7.967], [-6.275, 3.64, -7.965], [1.593, 6.348, -7.924], [-0.002, 3.617, -7.968], [-3.164, 3.621, -7.922], [-1.572, 6.357, -7.875], [-1.574, 0.932, -7.924], [-1.575, 2.741, -7.268], [-3.162, 5.45, -7.283], [-7.855, 2.739, -7.282], [0.009, 5.435, -7.283], [1.572, 2.726, -7.29], [-4.73, 2.715, -7.266], [3.16, 5.445, -7.268], [-4.723, 2.723, -5.375], [-3.154, 5.449, -5.381], [-1.572, 2.73, -5.375], [0.005, 5.442, -5.381], [0.004, 0.008, -5.38], [1.572, 2.725, -5.388], [3.15, 5.446, -5.376], [-6.29, 3.636, -4.809], [3.143, 3.632, -4.809], [-3.148, 3.634, -4.81], [-1.573, 6.357, -4.82], [-1.57, 0.911, -4.81], [0.002, 3.631, -4.809], [1.574, 6.354, -4.81], [-6.291, 3.632, -2.846], [3.145, 3.632, -2.846], [-3.145, 3.632, -2.846], [-1.573, 6.356, -2.846], [-1.573, 0.908, -2.846], [0.0, 3.632, -2.846], [1.573, 6.356, -2.846], [-4.718, 2.724, -2.178], [-3.145, 5.448, -2.178], [-1.573, 2.724, -2.178], [0.0, 5.448, -2.178], [0.0, 0.0, -2.178], [1.573, 2.724, -2.178], [3.145, 5.448, -2.178], [-4.718, 2.724, -0.286], [-3.145, 5.448, -0.286], [-1.573, 2.724, -0.286], [0.0, 5.448, -0.286], [0.0, 0.0, -0.286], [1.573, 2.724, -0.286], [3.145, 5.448, -0.286], [-6.291, 3.632, 0.286], [3.145, 3.632, 0.286], [-3.145, 3.632, 0.286], [-1.573, 6.356, 0.286], [-1.573, 0.908, 0.286], [0.0, 3.632, 0.286], [1.573, 6.356, 0.286], [-6.291, 3.632, 2.252], [3.145, 3.632, 2.252], [-3.145, 3.632, 2.252], [-1.573, 6.356, 2.252], [-1.573, 0.908, 2.252], [0.0, 3.632, 2.252], [1.573, 6.356, 2.252], [-4.718, 2.724, 2.919], [-3.145, 5.448, 2.919], [-1.573, 2.724, 2.919], [0.0, 5.448, 2.919], [0.0, 0.0, 2.919], [1.573, 2.724, 2.919], [3.145, 5.448, 2.919], [-4.718, 2.72, 4.817], [-3.14, 5.45, 4.817], [-1.575, 2.723, 4.815], [0.001, 5.449, 4.812], [0.0, 0.004, 4.815], [1.569, 2.728, 4.817], [3.149, 5.447, 4.815], [-6.29, 3.634, 5.375], [3.147, 3.632, 5.375], [-3.146, 3.632, 5.375], [-1.562, 6.364, 5.388], [-1.572, 0.909, 5.398], [-0.01, 3.638, 5.389], [1.574, 6.346, 5.389], [3.147, 3.631, 7.335], [-3.146, 3.635, 7.336], [-6.288, 3.635, 7.336], [1.582, 6.323, 7.357], [-0.033, 3.644, 7.357], [-1.546, 6.382, 7.356], [-1.572, 0.91, 7.375], [1.551, 2.737, 7.961], [-3.122, 5.464, 7.96], [-4.716, 2.7, 7.96], [-1.599, 2.729, 8.031], [3.157, 5.424, 8.03], [0.018, 0.023, 8.032], [0.0, 5.45, 8.067], [1.545, 2.727, 9.84], [-4.703, 2.698, 9.838], [-3.126, 5.477, 9.838], [3.211, 5.355, 9.943], [-1.684, 2.717, 9.944], [0.051, 0.105, 9.945], [0.001, 5.449, 9.986], [3.132, 3.512, 10.456], [-3.241, 3.71, 10.456], [-6.174, 3.681, 10.459], [-0.059, 3.599, 10.481], [-1.569, 6.428, 10.483], [1.633, 6.321, 10.477], [-1.572, 0.91, 10.48], [-4.702, 4.54, 11.844], [-0.306, 3.246, 12.353], [2.072, 6.281, 12.347], [-1.745, 6.827, 12.356], [-1.603, 0.919, 12.506], [3.834, 4.145, 13.543], [0.758, 1.208, 13.525], [-3.046, 2.781, 13.548], [0.008, 5.444, 13.664], [-4.736, 4.528, 14.245], [-0.83, 3.199, 14.64], [2.379, 5.855, 14.638], [-1.53, 7.265, 14.651], [-1.559, 0.906, 15.207], [1.562, 3.592, 15.287], [-2.378, 5.02, 15.313], [-5.461, 2.26, 15.291], [0.022, 5.442, 16.02], [3.903, 4.054, 15.954], [-3.15, 2.774, 15.95], [0.849, 1.34, 15.923], [-0.78, 3.17, 17.014], [-4.718, 4.533, 16.926], [2.384, 5.904, 17.023], [-1.582, 7.262, 17.016], [-0.008, 5.443, 18.367], [3.898, 4.046, 18.349], [-3.176, 2.743, 18.347], [0.808, 1.356, 18.309], [-0.795, 3.158, 19.407], [-4.728, 4.529, 19.407], [2.362, 5.9, 19.42], [-1.591, 7.266, 19.407], [-2.366, 4.99, 20.046], [1.569, 3.624, 20.071], [-5.504, 2.263, 20.062], [-1.584, 0.902, 20.067], [-0.014, 5.445, 20.732], [3.932, 4.064, 20.731], [-3.142, 2.744, 20.733], [0.788, 1.345, 20.659]]}}], "notes_on_the_results": {"notes": ["the search could add or remove atoms at the chemical potentials given, as if from a reservoir, and the interface energy includes what that gained; had the two crystals been their only source, with pure elements left over or the alloy's proportions shifted, the same cells would give 2.15 J/m², or less if those elements reacted in turn"]}, "run_times": ["structure search with the learned potential PET-MAD, 6 runs (184 to 218 atoms): 720 to 1,168 s each on 16 vCPUs (AMD EPYC, Intel Xeon).", "r²SCAN relaxation in our DFT code, 4 runs (184 to 199 atoms): 379 to 892 s each on 16 vCPUs (Intel Xeon).", "r²SCAN single point in our DFT code (199 atoms): 2,801 s on 16 vCPUs (Intel Xeon).", "r²SCAN single point in our DFT code, 3 runs (184 to 199 atoms): 249 to 347 s each on 16 vCPUs (Intel Xeon)."]}